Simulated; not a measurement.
{"formula": "TiPd6Hg", "space_group": "P4/mmm", "property": "orbital make-up of the electronic states", "method": {"name": "r²SCAN, with Löwdin's projections of the states", "program": "our DFT code", "known_error": "In our tests on 61 crystals, our DFT code and VASP agreed within 0.05 eV on a centre and 1 point on a share nine times in ten, but another choice of orbitals often changes a share by 10 to 60% of itself, and typically moves a centre by 0.1 eV, or by 0.3 for an early metal's d and 0.7 for a metal's p."}, "notes": ["Our DFT code projects the states on free atoms' orbitals, made orthogonal by Löwdin's method, and our own script averages over energy, so counts and shares are approximate.", "A shell's centre is the mean energy of the middle 80% of its filled states, over all its element's atoms, and its marks are the means around their 10% and 90% points. Its count includes its share of the bonds, so a formally empty shell has one too.", "Energies are from the Fermi level, and states are counted down to −12 eV, or −17 for Ti 3d and Hg 5d. A shell may have gaps between its marks, so its centre is a mean and needn't be a level. Weight in a distant band can pull a mark far out, and the centre too.", "Densities of states are of both spins, and are converged to about 5%, except beside narrow peaks and in dips. Those at the Fermi level are averaged over about 0.1 eV, so beside a steep edge they take in its tail.", "The rest of the states lies in shells that aren't named, such as most elements' outer s, or in no orbital, as between the atoms. Most metals' empty p shells aren't projected on, so their neighbours' counts and shares take in part of that weight.", "These states are calculated without spin–orbit coupling, which would split Hg 5d."], "structure": {"cell": {"a": 3.931, "c": 8.011}, "sites": [["Ti", "1a", 0, 0, 0], ["Pd", "1c", 0.5, 0.5, 0], ["Pd", "1d", 0.5, 0.5, 0.5], ["Pd", "4i", 0, 0.5, 0.2352], ["Hg", "1b", 0, 0, 0.5]], "relaxed_in": "r²SCAN", "starting_structure": "a calculated one from the Alexandria database"}, "values": {"filled_shells": {"Ti 3d": {"electrons_per_atom": 2.6, "centre_eV": -2.48, "lower_mark_eV": -4.6, "upper_mark_eV": -0.5}, "Pd 4d": {"electrons_per_atom": 9.4, "centre_eV": -2.64, "lower_mark_eV": -4.6, "upper_mark_eV": -0.8}, "Hg 5d": {"electrons_per_atom": 9.9, "centre_eV": -7.36, "lower_mark_eV": -7.6, "upper_mark_eV": -5.6}}, "states_at_the_fermi_level_per_eV_per_atom": 0.7, "mean_states_per_eV_per_atom_in_ranges_from_the_fermi_level": {"−1.5 to 0 eV": 1.23, "−0.3 to 0 eV": 0.99, "0 to 0.3 eV": 0.39, "0 to 1.5 eV": 0.52}, "shares_at_the_fermi_level_percent": {"Pd 4d": 71, "Ti 3d": 11, "Hg 5d": 1, "the rest": 16}, "states_at_the_fermi_level_per_eV_per_atom_of_its_element": {"Ti 3d": 0.64, "Pd 4d": 0.66, "Hg 5d": 0.047}}, "ground_state": {"method": "r²SCAN", "program": "our DFT code", "energy_above_hull_meV_per_atom": 0, "magnetic_order": "none"}, "notes_on_the_results": {"notes": ["Within 1.5 eV of the Fermi level the density of states, per eV and atom and averaged over about 0.1 eV, is highest (2.26) at the lower end of that range. Within 1.5 eV of the Fermi level it is lowest (0.17) at +0.60 eV."]}, "run_times": {"this_property": ["Our DFT code, r²SCAN single point with density of states (8 atoms, 405 k-points, 2,312-point k-mesh for the density of states): 21 s on 16 vCPUs (Intel Xeon)."]}}